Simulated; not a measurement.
{"formula": "Ti6CoRh", "space_group": "I4/mmm", "property": "plasma frequency and Fermi velocity", "method": {"name": "r²SCAN", "program": "The DFT code and BoltzTraP2 26.3.1", "known_error": "In our tests on 28 metals, its plasma frequencies missed the measured ones by 13% in the median and were mostly too high, most of all in the magnets Fe and FeSn, at 1.7 and 2.6 times the measured."}, "notes": ["BoltzTraP2 interpolated the bands from 1360 irreducible k-points. The sums over the Fermi surface are at 300 K, without spin–orbit coupling. The plasma frequency is Drude's, unscreened. All electrons are taken to have one mean free path λ, which isn't calculated. Correlations that make electrons heavier are left out.", "These are the figures of the magnetic order that is given, and can change much with that order.", "The remaining notes are on the crystal's structure and ground state.", "r²SCAN puts the magnetic metals Cr, Fe and Co too low in energy beside many of their compounds, so one that has been made can seem unstable, most of all where that element is among its competing phases.", "r²SCAN can give a metal moments that are too large, or that the real one lacks, and can choose the wrong order."], "structure": {"cell": {"a": 4.281, "c": 13.551}, "sites": [["Ti", "4e", 0, 0, 0.2486], ["Ti", "8g", 0, 0.5, 0.1134], ["Co", "2a", 0, 0, 0], ["Rh", "2b", 0, 0, 0.5]], "relaxed_in": "r²SCAN", "starting_structure": "a calculated one from the Alexandria database"}, "values": {"plasma_frequency_eV": 2.96, "rms_fermi_velocity_1e5_m_per_s": 2.31, "resistivity_times_mean_free_path_1e-16_ohm_m2": 13.9, "lowest_plasma_frequency_eV": 2.23, "highest_plasma_frequency_eV": 3.27, "resistivity_times_mean_free_path_along_best_axis_1e-16_ohm_m2": 11.4, "resistivity_times_mean_free_path_along_worst_axis_1e-16_ohm_m2": 24.4}, "ground_state": {"method": "r²SCAN", "program": "dft", "energy_above_hull_meV_per_atom": 51, "magnetic_order": "antiferromagnetic"}, "notes_on_the_results": {"notes": ["The plasma frequency is 3.27 eV in the ab plane and 2.23 along c, with a root mean square of 2.96. On their own k-mesh, these sums have 0.98 states per eV and atom at the Fermi level.", "The resistivity times λ is 11.4 × 10⁻¹⁶ Ω m² in the ab plane and 24.4 along c, with a harmonic mean of 13.9."]}, "run_times": {"this_property": ["r²SCAN single point with band energies, 13 runs (16 atoms, 392 k-points, spin-polarised): from 32 s (bands at 44 k-points) to 1.7 min (bands at 320 k-points) on 16 vCPUs (AMD EPYC), summing to 16 min.", "BoltzTraP2, band interpolation and Boltzmann transport, 5 runs (16 atoms, 30 bands): from 5 s (44 irreducible k-points) to 29 s (1,360 irreducible k-points) on 4 vCPUs (Intel Xeon), summing to 52 s.", "Together these used 4.4 vCPU-hours."]}}